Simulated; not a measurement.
{"formula": "CoNi3", "space_group": "Pmmm", "property": "surface energy and work function", "of": {"face": "(0 0 1)", "termination": "half a plane of Ni, with Ni at 1.23 Å and Co at 2.45 Å beneath it as cut"}, "method": {"name": "r²SCAN on a slab", "program": "dft", "known_error": "In our r²SCAN tests on four faces of Fe and Ni, work functions were 0.25 to 1.0 eV too low, and Fe's mean surface energy matched measurement; other magnets' are untested."}, "notes": ["The slab was started in the crystal's magnetic order, and no other was tried at the face.", "The surface stress is rough: in our test on one face of a metal, it went from 0.8 to 1.9 N/m with the mesh and the thickness.", "The moments are sizes, for each element's outermost atoms, however deep those lie. Each is within a sphere whose radius is about 0.4 of its atom's shortest bond, so a change in that bond at the face changes the value by that alone.", "The cut leaves half of one plane on each side, and a face that ends in a whole plane can have very different values.", "The cut breaks 58.0 Ni–Ni (2.46 to 2.47 Å) and 11.6 Co–Ni (2.45 Å) bonds per nm², for the two new faces together.", "The slab is bare and stoichiometric. A learned potential (PET-OMat) chose its cut and starting positions, from which r²SCAN relaxed it. A reconstruction may have been missed, and no other thickness was tried.", "The remaining notes are on the crystal's structure and ground state.", "r²SCAN puts the magnetic metals Cr, Fe and Co too low in energy beside many of their compounds, so one that has been made can seem unstable, most of all where that element is among its competing phases.", "r²SCAN can give a metal moments that are too large, or that the real one lacks, and can choose the wrong order."], "values": {"surface_energy_J_per_m2": 2.54, "work_function_eV": 4.55, "tensile_surface_stress_averaged_over_directions_N_per_m": 2.1, "outer_atoms_move_out_from_slab_middle_A": {"Ni": -0.14}, "moment_within_spheres_of_topmost_atoms_μB": {"Ni": 0.85, "Co": 2.02}, "their_moment_within_spheres_in_the_crystal_μB": {"Ni": 0.75, "Co": 2.02}}, "structure": {"cell": {"a": 2.443, "b": 3.527, "c": 4.899}, "sites": [["Co", "1a", 0, 0, 0], ["Ni", "1c", 0, 0, 0.5], ["Ni", "2t", 0.5, 0.5, 0.2493]], "relaxed_in": "r²SCAN", "starting_structure": "a calculated one from the Alexandria database", "slab": {"atoms": 24, "thickness_A": 14.7, "surface_cell": {"a": 2.44, "b": 7.05, "gamma": 90.0}}}, "ground_state": {"method": "r²SCAN", "program": "dft", "energy_above_hull_meV_per_atom": 10, "magnetic_order": "ferromagnetic"}, "notes_on_the_results": {"notes": ["Another cut of this face gives 2.56 J/m², as the mean of its two sides."]}, "run_times": {"this_property": ["The learned potential PET-OMat, first guess at the structure, which DFT may not use (4 atoms): 9 s on 4 vCPUs (AMD EPYC).", "The learned potential PET-OMat, screening and relaxations of candidate slabs, 4 runs (at most 96 atoms): from 18 s (1 face) to 85 s (13 faces) on 16 vCPUs (AMD EPYC), summing to 3.0 min.", "r²SCAN relaxation in a fixed cell, 4 runs (spin-polarised, cell with vacuum, 4 steps): from 27 s (12 atoms, 120 k-points) to 62 s (24 atoms, 90 k-points) on 16 vCPUs (AMD EPYC), summing to 3.2 min.", "r²SCAN single point, 8 runs (spin-polarised): from 16 s (4 atoms, 5,152 k-points) to 97 s (24 atoms, 161 k-points, cell with vacuum) on 16 vCPUs (AMD EPYC), summing to 6.7 min.", "Together these used 3.4 vCPU-hours.", "These runs were for 4 cuts of its faces together."]}}